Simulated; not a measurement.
{"formula": "TaNbW14", "space_group": "Cmmm", "property": "plasma frequency and Fermi velocity", "method": {"name": "r²SCAN", "program": "The DFT code and BoltzTraP2 26.3.1", "known_error": "In our tests on 28 metals, its plasma frequencies missed the measured ones by 13% in the median and were mostly too high, most of all in the magnets Fe and FeSn, at 1.7 and 2.6 times the measured."}, "notes": ["BoltzTraP2 interpolated the bands from 348 irreducible k-points. The sums over the Fermi surface are at 300 K, without spin–orbit coupling. The plasma frequency is Drude's, unscreened. All electrons are taken to have one mean free path λ, which isn't calculated. Correlations that make electrons heavier are left out."], "values": {"plasma_frequency_eV": 6.47, "rms_fermi_velocity_1e5_m_per_s": 8.84, "resistivity_times_mean_free_path_1e-16_ohm_m2": 11.2, "lowest_plasma_frequency_eV": 6.4, "highest_plasma_frequency_eV": 6.6, "resistivity_times_mean_free_path_along_best_axis_1e-16_ohm_m2": 10.6, "resistivity_times_mean_free_path_along_worst_axis_1e-16_ohm_m2": 12.0}, "structure": {"cell": {"a": 6.362, "b": 9.002, "c": 9.006}, "sites": [["Ta", "2a", 0, 0, 0], ["Nb", "2b", 0.5, 0, 0], ["W", "2c", 0.5, 0, 0.5], ["W", "2d", 0, 0, 0.5], ["W", "4e", 0.25, 0.25, 0], ["W", "4f", 0.25, 0.25, 0.5], ["W", "8n", 0, 0.2496, 0.2514], ["W", "8o", 0.2502, 0, 0.2542]], "relaxed_in": "r²SCAN", "starting_structure": "a calculated one from the Alexandria database"}, "ground_state": {"method": "r²SCAN", "program": "dft", "energy_above_hull_meV_per_atom": 3, "magnetic_order": "none"}, "notes_on_the_results": {"notes": ["The plasma frequency is 6.60 eV along a, 6.40 along c and 6.40 along b, with a root mean square of 6.47. On their own k-mesh, these sums have 0.33 states per eV and atom at the Fermi level.", "The resistivity times λ is 10.6 × 10⁻¹⁶ Ω m² along a, 11.1 along b and 12.0 along c, with a harmonic mean of 11.2."]}, "run_times": {"this_property": ["r²SCAN single point with band energies, 5 runs (16 atoms, 180 k-points): from 8 s (bands at 60 k-points) to 41 s (bands at 320 k-points) on 16 vCPUs (AMD EPYC), summing to 2.3 min.", "BoltzTraP2, band interpolation and Boltzmann transport, 3 runs (16 atoms, 15 bands): from 10 s (60 irreducible k-points) to 16 s (348 irreducible k-points) on 4 vCPUs (AMD EPYC), summing to 42 s.", "Together these used 39 vCPU-minutes."]}}